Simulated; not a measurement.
{"material": "amorphous SiO₂/largely crystalline HfO₂ with an oxide layer of 50% Al and 50% Ba", "family": "dipole layers between amorphous silica and largely crystalline hafnia", "design": {"dopant": "Ba", "codopant": "Al", "share": 50}, "added_cations_1e14_per_cm2": {"Al": 3.63, "Ba": 3.63}, "method": "Learned potentials made this structure. NEP89 quenched the two films, and PET-MAD relaxed them, and then, with every mass set to 25 u, melted the middle of the stack at 5000 K, held it at 3200 K for 4.5 ps, cooled it to 1400 K in 9 ps and then to 100 K, and relaxed it. r²SCAN at 500 eV (PAW, Γ point, dipole correction) then relaxed it for up to 12 steps, towards 0.12 eV/Å. Atoms tagged 0 stayed where the potentials put them, and those tagged 2 moved as one body. The undoped stacks' and crystalline oxides' values were calculated beforehand in the DFT code, with the same PAW files. A threshold shift is the vacuum step of a blank, which is the same stack with a layer of HfO₂, less this stack's.", "check_against_measurements": "This method missed its check: for six elements, differences between mean shifts were 0.32 V off, where 0.25 was allowed and predicting no change gives 0.44. That supports a large change's direction, and not its size. The other quantities are unchecked. Measured with Al alone, in other stacks: +40 mV for each 10¹⁴/cm² (Suarez-Segovia et al., IEEE Electron Device Letters), and +0.12 V for 0.56 nm of its oxide (Zheng et al., IEEE Transactions on Electron Devices, 2022). No measured shift was compared for Ba.", "limits": "There is no silicon channel, gate metal or fixed charge, and the layer was put at the interface by hand. The potentials have no explicit long-range electrostatics. PET-MAD's energies favour large dipoles more than r²SCAN's do, so it probably exaggerates differences between layers. The slab's free faces can set its gap. The melt's height is fixed by an assumed volume for each oxide, which the added thickness mostly repeats.", "note": "This is one small glass. Its step scatters from glass to glass by 0.6 to 1.2 V, depending on the layer, so only the mean of many is a prediction. A state's shares are as the DFT code divides it among the atoms, and another division would give other shares.", "zero_of_the_shifts": "The blank only adds HfO₂ to HfO₂, which should shift nothing, yet its vacuum step lies 0.26 ± 0.05 V from that of the stack with no layer, for an unknown cause. So the zero of these shifts is unsure by about that much, and those from the blank were mostly more negative than the measured ones.", "threshold_shift_of_all_cells_V": {"mean": -0.695, "standard_error": 0.081, "cells": 128, "mean_from_the_stack_with_no_layer": -0.43}, "r2SCAN": {"vacuum_step_hafnia_less_silica_eV": 0.006, "slab_gap_eV": 3.673, "highest_filled_state_shares": {"Si": 0.01, "O": 0.94, "Hf": 0.01, "Al": 0.04, "Ba": 0.0}, "lowest_empty_state_shares": {"Si": 0.15, "O": 0.63, "Hf": 0.13, "Al": 0.01, "Ba": 0.08}, "threshold_shift_V": -1.546, "largest_force_left_eV_per_angstrom": 0.066, "dopants": {"Al": {"effective_coordination_number": 4.04, "oxygen_bond_angstrom": 1.78, "share_of_its_oxygens_on_Si": 0.43, "share_of_its_oxygens_on_Hf": 0.5}, "Ba": {"effective_coordination_number": 5.36, "oxygen_bond_angstrom": 2.709, "share_of_its_oxygens_on_Si": 0.61, "share_of_its_oxygens_on_Hf": 0.44}}, "Si_O_Si_bridges": 43, "oxygens_on_one_Si": 10, "O_O_bonds": 0}, "structure_from_the_learned_potentials": {"cell_angstrom": [10.5, 10.5, 30.0], "elements": "Si O Si O O O O Si Si Si O Si Si O O O O O Si O O O Si Si O O Si O O Si Si O Si O O O O O Si O O Si O O O O O Si Si O O O O Si Si O O O O O O Si Si O O O O Si O Si O O O Hf Hf O Hf Hf O Hf Hf O O O O O O O O O Hf Hf Hf O O O O O O O Hf Hf Hf Hf O O O O Hf O O O Hf O O Hf O O O O O Hf O O O O O Hf O O O O Hf O Hf Hf Hf Hf O O O O O Hf O O Al O O O O Ba Ba Ba O O Al Al Ba O O Al", "tags": "111110010000110110011101010101100001001110000101001011000001110010111011222111211211211111222111121211121212111112122212112122121112111112111221111111111111111111", "positions_angstrom": [[6.336, 6.968, 9.957], [0.456, 10.218, 12.353], [1.93, 4.328, 11.046], [4.031, 1.823, 13.14], [7.451, 0.284, 10.492], [4.228, 0.771, 6.413], [3.615, 0.023, 8.767], [10.484, 6.321, 10.596], [8.544, 1.323, 6.528], [1.654, 8.799, 7.033], [7.317, 7.693, 6.51], [6.32, 3.353, 6.565], [6.694, 7.094, 12.824], [7.762, 3.295, 10.185], [10.498, 6.438, 8.954], [6.914, 6.396, 11.344], [9.614, 4.989, 10.916], [3.289, 8.769, 6.864], [4.272, 9.977, 7.382], [6.282, 8.589, 10.044], [5.151, 10.417, 11.689], [1.483, 8.147, 13.638], [1.027, 1.058, 6.244], [6.24, 3.121, 9.638], [3.034, 5.487, 8.43], [5.395, 2.304, 10.756], [7.544, 6.204, 7.152], [10.201, 7.662, 11.57], [8.376, 9.32, 8.393], [5.331, 1.516, 12.211], [9.022, 3.48, 11.22], [3.107, 3.1, 7.539], [0.102, 6.146, 7.374], [7.594, 2.522, 5.98], [7.888, 10.376, 6.113], [9.997, 2.152, 11.018], [9.104, 5.886, 6.845], [1.35, 9.315, 8.574], [3.82, 2.659, 14.582], [9.926, 10.35, 10.028], [1.501, 5.97, 11.076], [2.081, 4.222, 8.074], [1.308, 1.248, 7.85], [0.946, 4.78, 7.067], [2.177, 1.953, 5.466], [1.405, 3.559, 12.286], [8.712, 1.345, 8.173], [6.531, 9.655, 11.238], [7.343, 9.203, 7.113], [6.665, 4.953, 6.572], [8.752, 3.463, 12.781], [1.139, 9.95, 5.986], [6.714, 1.561, 13.014], [4.133, 5.301, 9.627], [8.544, 0.18, 9.297], [5.803, 9.532, 7.505], [6.145, 2.661, 8.043], [0.892, 7.412, 6.724], [7.179, 6.339, 8.731], [7.639, 6.626, 13.972], [1.477, 3.779, 9.532], [0.252, 0.734, 11.075], [2.012, 0.276, 8.961], [4.918, 3.121, 5.728], [3.537, 4.585, 10.934], [10.025, 1.533, 5.884], [1.784, 0.766, 10.469], [0.051, 8.633, 12.907], [5.521, 4.55, 9.403], [3.613, 2.255, 6.239], [4.68, 6.81, 9.889], [9.54, 8.951, 14.069], [1.954, 9.688, 22.685], [8.96, 8.016, 23.816], [0.221, 5.58, 22.207], [9.01, 7.271, 18.145], [9.053, 2.679, 21.574], [8.98, 2.658, 17.31], [8.97, 4.59, 22.713], [3.924, 5.971, 17.374], [5.323, 7.471, 19.831], [7.211, 6.771, 23.943], [1.69, 2.176, 19.487], [7.262, 3.685, 21.125], [5.458, 1.624, 23.39], [5.479, 0.009, 18.438], [7.084, 1.041, 21.317], [6.938, 8.745, 19.883], [8.68, 5.31, 16.224], [8.903, 4.336, 18.647], [3.701, 0.288, 23.222], [7.202, 0.288, 23.234], [5.458, 8.024, 23.809], [3.745, 8.776, 20.008], [3.714, 3.741, 21.14], [3.208, 6.522, 15.441], [3.392, 1.117, 17.624], [3.713, 9.21, 24.526], [8.839, 2.4, 15.307], [8.961, 1.62, 23.406], [0.292, 0.598, 19.376], [2.098, 2.708, 17.507], [3.479, 9.633, 18.092], [3.721, 5.583, 22.206], [0.151, 6.595, 20.229], [1.96, 1.624, 23.388], [7.518, 1.126, 17.564], [1.949, 7.117, 22.009], [6.952, 4.371, 19.133], [3.737, 1.277, 21.441], [8.963, 1.83, 19.591], [5.755, 2.651, 19.422], [2.04, 2.677, 21.55], [5.471, 4.597, 22.703], [0.413, 6.791, 15.937], [0.2, 0.286, 23.233], [5.451, 7.116, 22.003], [3.71, 6.769, 23.946], [6.857, 3.574, 17.209], [0.206, 9.206, 24.534], [6.62, 4.008, 14.394], [7.366, 0.257, 19.434], [7.2, 9.209, 24.534], [2.386, 9.109, 16.372], [1.97, 4.594, 22.704], [0.211, 6.765, 23.952], [3.622, 6.255, 20.284], [7.226, 5.58, 22.205], [3.58, 3.971, 17.559], [2.348, 2.379, 15.33], [0.444, 3.867, 17.049], [5.46, 9.689, 22.674], [5.445, 1.856, 17.506], [9.216, 9.727, 19.578], [10.206, 5.77, 17.53], [8.793, 7.755, 20.009], [5.349, 2.634, 21.569], [1.957, 8.02, 23.814], [4.952, 2.07, 15.596], [0.224, 3.696, 21.202], [0.228, 1.108, 21.392], [8.964, 7.113, 22.008], [8.954, 9.684, 22.688], [2.026, 7.508, 19.93], [4.602, 7.895, 17.844], [5.548, 5.715, 18.657], [7.023, 4.805, 15.834], [6.925, 8.738, 12.513], [7.327, 6.182, 20.272], [1.534, 9.464, 19.106], [3.83, 4.22, 14.214], [0.241, 4.512, 14.299], [0.722, 0.375, 15.103], [3.287, 8.325, 11.69], [0.123, 1.289, 17.467], [2.005, 6.501, 18.158], [4.579, 5.741, 14.504], [1.863, 7.671, 15.465], [8.017, 8.087, 15.872], [5.082, 6.879, 13.205], [5.578, 5.85, 15.981], [7.653, 2.732, 13.945]]}, "structure_after_r2SCAN": {"cell_angstrom": [10.5, 10.5, 30.0], "elements": "Si O Si O O O O Si Si Si O Si Si O O O O O Si O O O Si Si O O Si O O Si Si O Si O O O O O Si O O Si O O O O O Si Si O O O O Si Si O O O O O O Si Si O O O O Si O Si O O O Hf Hf O Hf Hf O Hf Hf O O O O O O O O O Hf Hf Hf O O O O O O O Hf Hf Hf Hf O O O O Hf O O O Hf O O Hf O O O O O Hf O O O O O Hf O O O O Hf O Hf Hf Hf Hf O O O O O Hf O O Al O O O O Ba Ba Ba O O Al Al Ba O O Al", "tags": "111110010000110110011101010101100001001110000101001011000001110010111011222111211211211111222111121211121212111112122212112122121112111112111221111111111111111111", "positions_angstrom": [[6.325, 6.984, 9.96], [0.359, 10.358, 12.259], [1.873, 4.338, 11.036], [3.794, 1.939, 12.876], [7.47, 0.282, 10.515], [4.228, 0.771, 6.413], [3.615, 0.023, 8.767], [10.421, 6.365, 10.577], [8.544, 1.323, 6.528], [1.654, 8.799, 7.033], [7.317, 7.693, 6.51], [6.32, 3.353, 6.565], [6.443, 7.17, 12.824], [7.714, 3.363, 10.087], [10.498, 6.438, 8.954], [6.849, 6.443, 11.394], [9.517, 5.062, 10.878], [3.289, 8.769, 6.864], [4.272, 9.977, 7.382], [6.308, 8.606, 10.024], [5.048, 10.46, 11.569], [1.247, 8.267, 13.458], [1.027, 1.058, 6.244], [6.195, 3.163, 9.6], [3.034, 5.487, 8.43], [5.328, 2.327, 10.658], [7.544, 6.204, 7.152], [10.077, 7.753, 11.423], [8.376, 9.32, 8.393], [5.169, 1.562, 12.106], [8.966, 3.534, 11.114], [3.107, 3.1, 7.539], [0.102, 6.146, 7.374], [7.594, 2.522, 5.98], [7.888, 10.376, 6.113], [9.936, 2.232, 10.816], [9.104, 5.886, 6.845], [1.35, 9.315, 8.574], [3.484, 2.876, 14.248], [9.965, 10.389, 9.95], [1.408, 5.978, 11.121], [2.081, 4.222, 8.074], [1.308, 1.248, 7.85], [0.946, 4.78, 7.067], [2.177, 1.953, 5.466], [1.282, 3.506, 12.202], [8.712, 1.345, 8.173], [6.457, 9.698, 11.212], [7.343, 9.203, 7.113], [6.665, 4.953, 6.572], [8.667, 3.452, 12.651], [1.139, 9.95, 5.986], [6.517, 1.589, 12.964], [4.106, 5.34, 9.643], [8.544, 0.18, 9.297], [5.803, 9.532, 7.505], [6.145, 2.661, 8.043], [0.892, 7.412, 6.724], [7.179, 6.339, 8.731], [7.214, 6.767, 14.15], [1.452, 3.798, 9.512], [0.233, 0.853, 10.976], [2.012, 0.276, 8.961], [4.918, 3.121, 5.728], [3.477, 4.628, 10.929], [10.025, 1.533, 5.884], [1.791, 0.832, 10.44], [-0.135, 8.782, 12.738], [5.48, 4.588, 9.376], [3.613, 2.255, 6.239], [4.667, 6.847, 9.879], [9.245, 9.131, 13.778], [1.573, 10.088, 22.286], [8.579, 8.416, 23.416], [-0.16, 5.98, 21.808], [8.521, 7.581, 17.712], [8.671, 3.08, 21.18], [8.674, 3.142, 16.964], [8.589, 4.99, 22.314], [3.59, 6.249, 17.131], [4.992, 7.86, 19.464], [6.83, 7.171, 23.544], [1.36, 2.524, 19.161], [6.876, 4.088, 20.763], [5.078, 2.024, 22.99], [5.181, 0.334, 18.012], [6.758, 1.447, 20.937], [6.58, 9.157, 19.532], [8.534, 5.198, 15.934], [8.582, 4.794, 18.427], [3.32, 0.689, 22.823], [6.822, 0.688, 22.835], [5.077, 8.425, 23.41], [3.402, 9.164, 19.63], [3.334, 4.141, 20.746], [2.81, 6.711, 15.184], [3.092, 1.447, 17.294], [3.332, 9.611, 24.126], [8.647, 2.478, 15.056], [8.58, 2.02, 23.006], [-0.072, 0.967, 19.008], [1.793, 3.01, 17.216], [3.169, 9.983, 17.727], [3.34, 5.983, 21.806], [-0.241, 6.984, 19.746], [1.579, 2.024, 22.988], [7.19, 1.505, 17.187], [1.568, 7.517, 21.61], [6.62, 4.736, 18.766], [3.365, 1.673, 21.051], [8.616, 2.247, 19.185], [5.432, 2.977, 19.074], [1.665, 3.077, 21.175], [5.09, 4.997, 22.303], [0.008, 7.118, 15.681], [-0.181, 0.686, 22.833], [5.07, 7.516, 21.604], [3.33, 7.169, 23.547], [6.553, 3.94, 16.877], [-0.175, 9.606, 24.135], [6.441, 4.192, 14.051], [7.011, 0.664, 19.05], [6.819, 9.609, 24.135], [2.064, 9.408, 16.048], [1.589, 4.994, 22.305], [-0.17, 7.165, 23.553], [3.242, 6.648, 19.865], [6.845, 5.981, 21.806], [3.304, 4.25, 17.261], [2.024, 2.652, 15.019], [0.216, 4.267, 16.844], [5.079, 10.089, 22.274], [5.138, 2.233, 17.153], [8.85, 10.097, 19.109], [9.945, 6.136, 17.348], [8.4, 8.135, 19.589], [4.969, 3.034, 21.182], [1.576, 8.42, 23.415], [4.64, 2.359, 15.253], [-0.147, 4.098, 20.815], [-0.17, 1.499, 21.003], [8.583, 7.513, 21.608], [8.573, 10.084, 22.289], [1.663, 7.922, 19.555], [4.278, 8.226, 17.482], [5.198, 6.06, 18.366], [6.818, 5.225, 15.359], [6.749, 8.793, 12.533], [6.956, 6.601, 19.891], [1.178, 9.841, 18.743], [3.503, 4.424, 13.827], [0.094, 4.777, 14.135], [0.313, 0.733, 14.839], [3.101, 8.438, 11.593], [-0.144, 1.692, 17.142], [1.618, 6.853, 17.802], [4.168, 5.925, 14.291], [1.515, 7.92, 15.275], [7.625, 8.792, 15.65], [4.811, 7.009, 13.011], [5.192, 6.003, 15.714], [7.454, 2.858, 13.774]]}, "run_times": ["melt and quench of 2 cells with the learned potential PET-MAD, 64 runs (162 atoms): 2,515 to 5,271 s each on 4 vCPUs (AMD EPYC, Intel Xeon).", "r²SCAN relaxation, 128 runs (162 atoms): 84 to 915 s each on 16 vCPUs (AMD EPYC, Intel Xeon).", "HSE06 single point, 4 runs (162 atoms): 379 to 1,149 s each on 16 vCPUs (AMD EPYC, Intel Xeon)."]}